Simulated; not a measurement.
{"formula": "Pb15TiO17", "space_group": "Pmm2", "property": "lattice thermal conductivity", "of": {"temperature_K": 300}, "method": {"name": "the phonons' Boltzmann equation with three-phonon, four-phonon and isotope scattering, and wave-like tunnelling between branches, on forces from r²SCAN+rVV10", "program": "The DFT code, phono3py 4.13 and FourPhonon 1.3, with our own scripts for the force constants", "known_error": "In our test of r²SCAN+rVV10 near 300 K on 14 crystals of layers or chains, and none of molecules, it was typically a factor of 1.4 from the measured value, and mostly too high."}, "notes": ["The crystal is taken as perfectly ordered, and any mixing of its elements on one kind of site, as in a solid solution, would usually lower the conductivity, and greatly if their masses differ widely.", "The conductivity is a mean over directions, for the perfect lattice as it is at 0 K, whether or not that survives to this temperature.", "The force constants were fitted to the forces in 70 randomly displaced supercells, with Born charges found by perturbation theory with r²SCAN.", "The strongest bonds set the cubic forces' share, which says little of a loosely held atom.", "The carriers' medians are weighted by the heat that each mode carries, and that of the free path needn't be the product of the other two. These medians follow whichever modes still carry the heat, so more scattering can raise them.", "Branches are counted from the lowest at each wavevector.", "The phonons' mesh has 147 wavevectors, and a listed mode's share of the heat is that of all its equivalent wavevectors together. The modes nearest Γ also stand for the longer waves that the mesh misses, so their shares, and those of the lowest frequencies, depend on the mesh.", "Tunnelling between branches is in the conductivity, and is left out of the shares of the heat and of the medians.", "This cell is nearly made up of copies of a smaller one, whose branches it folds together, so tunnelling's share isn't settled. In our test, on structures that a learned potential relaxed and with its forces, practically pure MgO, Si and AlN in cells of 16 to 64 atoms got 11 to 25% less conductivity than in their own cells, and up to 22% of it counted as tunnelling, against under 1%.", "An element's sites are numbered in the order in which the structure lists them.", "Wavevectors q are in the reciprocal axes of the conventional cell.", "The vibrations are calculated without spin–orbit coupling, which can shift them with such heavy atoms.", "The remaining notes are on the crystal's structure and ground state.", "The gap in r²SCAN+rVV10 is typically 20 to 30% too narrow, by our tests."], "caution": "Some of these results are doubtful; see the notes after them.", "structure": {"cell": {"a": 3.824, "b": 32.884, "c": 4.895}, "sites": [["Pb", "1a", 0, 0, 0], ["Pb", "2g", 0, 0.1264, 0], ["Pb", "2g", 0, 0.2527, 1], ["Pb", "2g", 0, 0.3792, 0.9961], ["Pb", "2h", 0.5, 0.0632, 0.5201], ["Pb", "2h", 0.5, 0.1896, 0.5202], ["Pb", "2h", 0.5, 0.3159, 0.52], ["Pb", "2h", 0.5, 0.4425, 0.4988], ["Ti", "1b", 0, 0.5, 0.9132], ["O", "1b", 0, 0.5, 0.2666], ["O", "1c", 0.5, 0, 0.7419], ["O", "1d", 0.5, 0.5, 0.7923], ["O", "2g", 0, 0.0632, 0.7782], ["O", "2g", 0, 0.1895, 0.7782], ["O", "2g", 0, 0.3159, 0.7779], ["O", "2g", 0, 0.444, 0.7815], ["O", "2h", 0.5, 0.1264, 0.742], ["O", "2h", 0.5, 0.2528, 0.742], ["O", "2h", 0.5, 0.379, 0.74]], "relaxed_in": "r²SCAN+rVV10", "starting_structure": "a calculated one from the Materials Project"}, "values": {"conductivity_W_per_m_K": 3.7, "conductivity_by_axis_W_per_m_K": null, "isotopically_pure_conductivity_W_per_m_K": 3.7, "conductivity_in_100_nm_grains_W_per_m_K": 2.9, "frequency_below_which_heat_is_carried_in_100_nm_grains_cm-1": {"50%": 45, "90%": 287}, "percent_of_heat_by_the_lowest_three_branches_in_100_nm_grains": 20, "lattice_thermal_diffusivity_mm2_per_s": 1.9, "isochoric_heat_capacity_MJ_per_m3_K": 1.93, "heat_carriers": {"median_free_path_nm": 25, "median_speed_km_per_s": 1.5, "median_lifetime_ps": 18, "percent_of_heat_capacity_that_carries_half_the_heat": 2.4}, "frequency_below_which_heat_is_carried_cm-1": {"50%": 36, "90%": 169}, "percent_of_heat_by_frequency_cm-1": {"0 to 50": 66, "50 to 100": 19, "100 to 150": 5, "150 to 200": 0, "200 to 250": 1, "250 to 300": 3, "300 to 350": 3, "over 350": 3}, "percent_of_heat_by_branch": {"1": 7, "2": 8, "3": 9, "4": 5, "5": 10, "6": 9, "7 to 99": 53}, "modes_that_carry_the_most_heat": [{"branch": 6, "at": "q = (1/7, 1/3, 0)", "equivalent_wavevectors": 4, "frequency_cm-1": 24, "speed_km_per_s": 2.4, "lifetime_ps": 34, "percent_of_heat": 3.5}, {"branch": 5, "at": "q = (0, 1/3, 0)", "equivalent_wavevectors": 2, "frequency_cm-1": 17, "speed_km_per_s": 2.5, "lifetime_ps": 140, "percent_of_heat": 2.9}, {"branch": 5, "at": "q = (0, 1/3, 1/7)", "equivalent_wavevectors": 4, "frequency_cm-1": 22, "speed_km_per_s": 2.3, "lifetime_ps": 44, "percent_of_heat": 2.8}, {"branch": 2, "at": "q = (0, 1/3, 0)", "equivalent_wavevectors": 2, "frequency_cm-1": 9, "speed_km_per_s": 2.6, "lifetime_ps": 340, "percent_of_heat": 2.4}, {"branch": 7, "at": "q = (1/7, 1/3, 1/7)", "equivalent_wavevectors": 8, "frequency_cm-1": 30, "speed_km_per_s": 1.8, "lifetime_ps": 30, "percent_of_heat": 2.2}, {"branch": 3, "at": "q = (0, 1/3, 1/7)", "equivalent_wavevectors": 4, "frequency_cm-1": 17, "speed_km_per_s": 1.7, "lifetime_ps": 63, "percent_of_heat": 2.2}, {"branch": 1, "at": "q = (0, 1/3, 1/7)", "equivalent_wavevectors": 4, "frequency_cm-1": 12, "speed_km_per_s": 1.6, "lifetime_ps": 51, "percent_of_heat": 1.5}, {"branch": 6, "at": "q = (0, 1/3, 1/7)", "equivalent_wavevectors": 4, "frequency_cm-1": 23, "speed_km_per_s": 2.0, "lifetime_ps": 54, "percent_of_heat": 1.4}], "heat_capacity_weighted_anharmonic_linewidth_percent_of_frequency": 3.2, "cubic_forces_at_classical_thermal_displacements_percent_of_harmonic": 18, "four_phonon_percent_of_heat_carrying_phonons_scattering": 9, "tunnelling_percent_of_conductivity": null}, "ground_state": {"method": "r²SCAN+rVV10", "program": "dft", "energy_above_hull_meV_per_atom": 5, "magnetic_order": "none"}, "notes_on_the_results": {"notes": ["The values by direction aren't settled, since the mesh of phonons is too coarse for them.", "The conductivity would be 8% higher without four-phonon scattering, and 1% lower in the relaxation-time approximation.", "The grains' walls are taken to scatter every phonon. The conductivity in grains includes 0.72 W/(m K) of tunnelling, which was calculated again with the walls' scattering added to the modes' widths.", "Tunnelling isn't calculated again for the mean values without four-phonon scattering and with one isotope of each element, but is held at 0.72 W/(m K).", "By the fitted force constants, the lowest optical mode at Γ is 17 cm⁻¹, moving the atoms mostly along c, with 89% of its kinetic energy on Pb (22% on Pb8 and 20% on Pb5); and the lowest mode of the waves that double the cell, at q = (0, 1/2, 0), is 9 cm⁻¹, moving the atoms mostly along c, with 89% of its kinetic energy on Pb (24% on Pb8 and 21% on Pb4). Under 40 cm⁻¹ the fit can be off by tens of cm⁻¹, and can hide a weak instability. A mode can be low because its atoms are heavy, so these shares needn't show which atom is held most loosely.", "In its harmonic spectrum, by frozen waves, a mode at Γ or on the zone's boundary is too soft, beside the calculation's noise, to be sure of its frequency or that it's real."]}, "run_times": {"this_property": ["Drawing of randomly displaced supercells: 5 s on 4 vCPUs (AMD EPYC).", "r²SCAN+rVV10 single point, 43 runs: from 36 s to 3.4 min (both of those: 165 atoms, 4 k-points) on 16 vCPUs, summing to 65 min.", "r²SCAN+rVV10 single point, 13 runs: from 4 s (165 atoms, 4 k-points) to 6 s (165 atoms, 9 k-points) on one H100 GPU, summing to 62 s.", "r²SCAN+rVV10 single point, 18 runs: from 62 s to 7.9 min (both of those: 99 atoms, 6 k-points) on 4 vCPUs, summing to 44 min.", "r²SCAN DFPT permittivity and Born charges with their ground state (33 atoms, 36 k-points, further k-points of its own for the field's response): 2.2 min on 16 vCPUs (AMD EPYC).", "phono3py and FourPhonon, phonon Boltzmann transport with three-phonon scattering and randomly sampled four-phonon processes, after a fit of force constants to given forces (33 atoms, 147 three-phonon q-points): 17 min on 16 vCPUs (AMD EPYC).", "Together these used 25 vCPU-hours and 62 s of an H100."]}}